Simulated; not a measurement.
{"formula": "Nd2Ti2O5S2", "space_group": "I4/mmm", "property": "point defect", "of": {"defect": "interstitial H"}, "method": {"name": "HSE06 supercell at one k-point, with the atoms held where r²SCAN left them after a search in PBEsol, and corrected for its size", "program": "VASP 6.6.1, with our DFT code for the band gap and the permittivities, and pydefect 0.10.1 for the correction", "known_error": "Hydrogen's levels were 0.09 eV from measured ones on average in eight semiconductors."}, "notes": ["Charges from +1 to −1 were calculated, in a supercell of 99 atoms whose images lie 11.5 Å apart. There, at one mean-value k-point, away from Γ, VASP relaxed twelve defect structures with PBEsol, and then, with r²SCAN, the best at each charge that the defect held. A relaxation stops, often at its first step in the second functional, once it is predicted to gain under 4 meV more in the first or 8 meV in the second, and that gain is counted. One that runs out of steps may have up to 50 meV left. The size correction (after Kumagai and Oba) uses a static permittivity of 24 to 117 by axis.", "Only its likeliest places were calculated, so a lower one may have been missed. Only the nearest neighbours are listed, so longer bonds may be left out.", "A shallow level's depth isn't the hybrid's own, since the model takes its mass and permittivity from the study in r²SCAN.", "The remaining notes are on the crystal's structure and ground state.", "Nd is calculated as trivalent, with its 4f electrons held in the core, so their moment and levels are left out. Its PAW file is pslibrary's, regenerated with an added f projector that was set by agreement with VASP.", "The gap in r²SCAN is typically 20 to 30% too narrow, by our tests."], "caution": "Some of these results are doubtful; see the notes after them.", "structure": {"cell": {"a": 3.847, "c": 23.306}, "sites": [["Nd", "4e", 0, 0, 0.3349], ["Ti", "4e", 0, 0, 0.0769], ["O", "2a", 0, 0, 0], ["O", "8g", 0, 0.5, 0.0958], ["S", "4e", 0, 0, 0.2032]], "relaxed_in": "r²SCAN", "starting_structure": "a measured one from the Crystallography Open Database"}, "values": {"host_band_gap_eV": 2.03, "stable_charges": [1, 0], "transition_levels": [{"charges": "+1/0", "above_valence_band_eV": 2.03, "below_conduction_band_eV": 0.0, "kind": "shallow donor"}]}, "ground_state": {"method": "r²SCAN", "program": "our DFT code", "energy_above_hull_meV_per_atom": 0, "magnetic_order_without_4f_moments": "none"}, "notes_on_the_results": {"notes": ["VASP then ran HSE06 on three of the defect's structures and on the perfect cell, with the atoms held. Those are the states that were stable in r²SCAN or might become so, and the hybrid hasn't tested any other charge. The valence-band top is the perfect cell's highest level, moved by r²SCAN's step from its k-point to the true top, and the gap of 2.0 eV is HSE06's by our DFT code. The 4f electrons of Nd are held in the core, so any band edge, level or trapping that they would bring is left out.", "As the Fermi level rises through the gap, the defect's charge goes from +1 to 0. (+1/0) is shallow: no deeper state of its electron was found, and a hydrogen-like model with a calculated band mass of 0.89 free-electron masses binds it by under 0.01 eV. No negative state was found to be stable in the gap (though the crossing (+1/−1) lies only 0.12 eV inside the conduction band).", "Counting from the valence-band top, the study from r²SCAN's energies, in the same gap, has (+1/0) shallow, under 0.01 eV from the conduction-band bottom by a hydrogen-like model.", "At a charge of +1, it has 1 O at 0.97 Å.", "In HSE06 some of the charge is in a band at a charge of 0, so that state is left out.", "These further numbers aren't settled. A state at a charge of 0 isn't counted, since some of the charge is in a band. If it is counted, then by HSE06's own states, at +1, 0 and −1, (+1/0) lies 0.08 eV below the conduction-band bottom. The energy of so spread an electron depends on the cell. At its one k-point, the perfect crystal's lowest empty level lies 0.13 eV above the conduction-band bottom, and the electron gains up to 0.08 eV by exchange with itself."]}, "run_times": {"this_property": ["Our DFT code, r²SCAN single point (11 atoms, 49 k-points): 8 s on 4 vCPUs (Intel Xeon).", "Our DFT code, HSE06 single point with band energies (11 atoms, 147 k-points, bands at 2 k-points): 2.1 min on 16 vCPUs (Intel Xeon).", "Our DFT code, r²SCAN single point with band energies (11 atoms, 144 k-points, bands at 4 k-points): 9 s on 4 vCPUs (Intel Xeon).", "Our DFT code, r²SCAN DFPT Γ-point phonons, permittivity and Born charges with their ground state (11 atoms, 128 k-points, 512-point k-mesh for the field's response in a reduced basis, 1,536-point k-mesh for the sum of the electric susceptibility): 11 min on 16 vCPUs (AMD EPYC).", "pydefect, finite-size charge corrections, 16 runs: 2 to 4 s each on 4 vCPUs, summing to 40 s.", "Its runs, timed or not, include those on the perfect crystal, and the semilocal search for the defect's structures."]}}